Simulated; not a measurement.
{"material": "P4/mmm FePt(100) on Pm-3m YZn(100)", "family": "joints between two conductors", "design": {"substrate": "YZn", "film": "FePt", "fit": 1}, "method": "One abrupt interface between two stoichiometric slabs in vacuum, at 0 K, with the film strained to the substrate. Indices are on the axes of each space group's standard setting. Each crystal was relaxed beforehand in r²SCAN+rVV10 in VASP. The learned potential PET-MAD ranked its faces and endings, and with D3 chose the arrangement, and but for magnetic metals and some other magnets set the film's thinning and inner displacements and each slab's far face, which DFT holds as they are. r²SCAN+rVV10 in our DFT code (PAW, 480 eV, dipole correction) relaxed up to 6 Å on each side of the interface, and the same atoms of each slab alone, for up to three pairs of endings. The values are those of the pair with the highest work of separation less the cost of its two cuts, which is the potential's less what the bare slabs gain in DFT.", "check_against_measurements": {"summary": "The works were compared with published values for 30 pairs. The 6 pairs of solid elements, whose values rest on estimated surface energies, were 0.27 J/m² off (root mean square), but the 24 of a metal on a carbide, nitride or boride, mostly measured as liquid drops and then raised by 28% (the median by which the solid metals' calculated surface energies exceed their liquids' measured surface tensions), were 1.3 J/m² too high on average, and their differences hardly beat predicting none (1.15 against 1.26 J/m²). The work functions of 41 faces, nearly all of elements, were 0.31 eV off, and 0.11 eV too low on average. Works between other compounds, and the distance, are unchecked. About a fifth of the library was added after this comparison: most of its magnets, ordered alloys and semimetals, every crystal of over 24 atoms, and those with Pr, Nd or a noble gas.", "properties": {"work of separation": {"bar": "missed, with an error in a change of 1.18 J/m², against a bar of 0.45 and 1.44 for predicting no change", "least_change_taken_as_resolved": "1.45 J/m²"}, "contact potential": {"bar": "missed, with an error in a change of 0.41 eV, against a bar of 0.30 and 0.82 for predicting no change", "least_change_taken_as_resolved": "0.45 eV"}}}, "warnings": ["Nothing tests how far the two crystals would react in time, or whether this interface could be grown. Other faces, endings or oxygen contents can give very different values."], "substrate": {"formula": "YZn", "space_group": "Pm-3m", "lattice_lengths_A": [3.553, 3.553, 3.553], "face": "(100)", "cells_in_the_ending": 1, "outer_planes_before_relaxing": "Y, Zn at 1.8 Å", "on_the_relaxed_bare_face": "each element's outermost atom lies at a depth of 0.0 Å for Y and 1.6 Å for Zn", "bare_work_function_eV": 3.18}, "film": {"formula": "FePt", "space_group": "P4/mmm", "lattice_lengths_A": [2.727, 2.727, 3.709], "face": "(100)", "cells_in_the_ending": 1, "outer_planes_before_relaxing": "Pt, Fe at 1.4 Å, Pt at 2.7 Å", "on_the_relaxed_bare_face": "each element's outermost atom lies at a depth of 0.0 Å for Pt and 1.3 Å for Fe", "note": "The lattice lengths are the unstrained crystal's, and the bare levels the strained film's.", "bare_work_function_eV": 5.05}, "fit": "4 cells of FePt(100) on 3 of YZn(100), with [001] along [010], in 37.9 Å² and 64 atoms; the film is strained by −2.3% and −4.2% in the plane and +3.6% along its normal", "values": {"work_of_separation_J_per_m2": 4.89, "shortest_distance_across_A": 2.75, "contact_potential_eV": 1.87}, "standard_errors": {"work_of_separation_J_per_m2": 0.06, "contact_potential_eV": 0.57, "shortest_distance_across_A": 0.13}, "definitions": {"work_of_separation_J_per_m2": "The energy to part the interface into two relaxed slabs, with the film still strained.", "shortest_distance_across_A": "The shortest distance between an atom of the substrate and one of the film.", "contact_potential_eV": "The film's work function less the substrate's, on the bare faces that join.", "standard_errors": "Rough allowances for tied endings, a field in a slab, charge in r²SCAN's bands or a semimetal's gap on the k-mesh. They aren't statistical, and leave out the method's own error."}, "search": ["the learned potential PET-MAD, with D3's dispersion, relaxed 32 placings of 4 pairs of endings, and has a work of separation of 4.81 J/m² for this one", "YZn ends, before relaxing and in one cell of its face, in Y, Zn at 1.8 Å", "FePt ends, before relaxing and in one cell of its face, in Pt, Fe at 1.4 Å, Pt at 2.7 Å", "FePt's (100) is (110) on the fcc-like axes that are often used for it", "the potential has no spin, and was given Cr in place of Fe", "in the search, ferromagnetic FePt kept its bulk's structure throughout"], "other_endings": ["in the same DFT with YZn ending in Zn, Y at 1.8 Å, which ranks 0.11 J/m² behind: contact potential +0.72 eV and work of separation 4.78 J/m², with a bare work function of 4.33 eV for YZn and Pt–Zn nearest across (its joined cell's furthest atom, of Zn, moved 0.54 Å)", "in the same DFT with YZn ending in Zn, Y at 1.8 Å and FePt ending in Fe, Pt at 1.4 Å, Fe at 2.7 Å, which ranks 1.29 J/m² behind: contact potential −0.58 eV and work of separation 3.42 J/m², with a bare work function of 4.33 eV for YZn, a bare work function of 3.75 eV for FePt and Fe–Zn nearest across (its joined cell's furthest atom, of Zn, moved 0.61 Å)", "another pair of endings ties with the first, in this ranking or in the potential's alone, so its values could have come first"], "bonding": "shortest distance across 2.75 Å (Pt–Y, the film's atom first); contacts within 1.17 times their covalent radii and 0.7 Å of both atoms' shortest: Pt–Y 31.7 per nm² at 2.75–3.24 Å, Fe–Y 7.9 per nm² at 3.25–3.42 Å", "structure": {"cell_A": [[3.553, 0.0, 0.0], [0.0, 10.659, 0.0], [0.0, 0.0, 40.32]], "symbols": "Zn Y Zn Y Zn Y Zn Y Zn Y Zn Y Zn Y Zn Y Zn Y Zn Y Zn Y Zn Y Fe Pt Fe Pt Fe Pt Fe Pt Fe Pt Fe Pt Fe Pt Fe Pt Fe Pt Fe Pt Fe Pt Fe Pt Fe Pt Fe Pt Fe Pt Fe Pt Fe Pt Fe Pt Fe Pt Fe Pt", "substrate_atoms": 24, "positions_from_the_learned_potential_A": [[1.78, 1.77, 6.67], [3.55, 10.65, 8.28], [1.78, 1.78, 10.07], [0.0, 0.0, 11.83], [1.78, 1.78, 13.61], [0.01, 10.65, 15.38], [1.78, 1.77, 17.07], [3.55, 10.54, 18.95], [1.78, 5.33, 6.67], [3.55, 3.55, 8.28], [1.78, 5.33, 10.07], [0.0, 3.55, 11.83], [1.78, 5.33, 13.61], [3.55, 3.55, 15.38], [1.78, 5.38, 17.04], [3.55, 3.65, 18.95], [1.78, 8.88, 6.67], [3.55, 7.1, 8.28], [1.78, 8.88, 10.07], [0.0, 7.11, 11.83], [1.78, 8.88, 13.61], [0.0, 7.1, 15.36], [1.78, 8.83, 17.04], [3.55, 7.11, 19.02], [3.55, 4.44, 33.65], [1.77, 5.77, 32.24], [3.55, 4.44, 30.82], [1.77, 5.77, 29.41], [3.55, 4.44, 28.0], [1.77, 5.77, 26.59], [3.55, 4.44, 25.17], [1.77, 5.77, 23.76], [3.55, 4.44, 22.35], [1.77, 5.77, 20.94], [3.55, 7.1, 33.65], [1.77, 8.44, 32.24], [3.55, 7.1, 30.82], [1.77, 8.44, 29.41], [3.55, 7.1, 28.0], [1.77, 8.44, 26.59], [3.55, 7.1, 25.17], [1.77, 8.44, 23.76], [3.55, 7.1, 22.35], [1.77, 8.44, 20.94], [3.55, 9.77, 33.65], [1.77, 0.44, 32.24], [3.55, 9.77, 30.82], [1.77, 0.44, 29.41], [3.55, 9.77, 28.0], [1.77, 0.44, 26.59], [3.55, 9.77, 25.17], [1.77, 0.44, 23.76], [3.55, 9.77, 22.35], [1.77, 0.44, 20.94], [3.55, 1.78, 33.65], [1.77, 3.11, 32.24], [3.55, 1.78, 30.82], [1.77, 3.11, 29.41], [3.55, 1.78, 28.0], [1.77, 3.11, 26.59], [3.55, 1.78, 25.17], [1.77, 3.11, 23.76], [3.55, 1.78, 22.35], [1.77, 3.11, 20.94]], "relaxed_positions_A": [[1.78, 1.77, 6.67], [3.55, 10.65, 8.28], [1.78, 1.78, 10.07], [0.0, 0.0, 11.83], [1.78, 1.78, 13.61], [-0.0, 10.66, 15.36], [1.78, 1.78, 17.04], [3.55, 10.55, 18.94], [1.78, 5.33, 6.67], [3.55, 3.55, 8.28], [1.78, 5.33, 10.07], [0.0, 3.55, 11.83], [1.78, 5.33, 13.61], [3.55, 3.55, 15.36], [1.78, 5.36, 16.97], [3.55, 3.66, 18.94], [1.78, 8.88, 6.67], [3.55, 7.1, 8.28], [1.78, 8.88, 10.07], [0.0, 7.11, 11.83], [1.78, 8.88, 13.61], [-0.0, 7.11, 15.32], [1.78, 8.85, 16.97], [3.55, 7.11, 18.91], [3.55, 4.44, 33.62], [1.77, 5.77, 32.21], [3.55, 4.44, 30.79], [1.77, 5.77, 29.38], [3.55, 4.44, 27.97], [1.77, 5.77, 26.56], [3.55, 4.48, 25.14], [1.78, 5.78, 23.67], [3.55, 4.45, 22.26], [1.78, 5.72, 20.69], [3.55, 7.11, 33.62], [1.77, 8.44, 32.21], [3.55, 7.11, 30.79], [1.77, 8.44, 29.38], [3.55, 7.11, 27.97], [1.77, 8.44, 26.56], [3.55, 7.11, 25.11], [1.78, 8.43, 23.67], [3.55, 7.11, 22.16], [1.78, 8.49, 20.69], [3.55, 9.77, 33.62], [1.77, 0.44, 32.21], [3.55, 9.77, 30.79], [1.77, 0.44, 29.38], [3.55, 9.77, 27.97], [1.77, 0.44, 26.56], [3.55, 9.73, 25.14], [1.78, 0.43, 23.79], [3.55, 9.76, 22.26], [1.78, 0.48, 20.96], [3.55, 1.78, 33.62], [1.77, 3.11, 32.21], [3.55, 1.78, 30.79], [1.77, 3.11, 29.38], [3.55, 1.78, 27.97], [1.77, 3.11, 26.56], [3.55, 1.78, 25.17], [1.78, 3.12, 23.79], [3.55, 1.78, 22.38], [1.78, 3.07, 20.96]], "largest_force_eV_per_A": 0.046}, "run_times": ["structure search with the learned potential PET-MAD and D3 (64 atoms): 138 s on 16 vCPUs (AMD EPYC).", "r²SCAN+rVV10 relaxation of a slab in our DFT code, 7 runs (24 to 64 atoms): 45 to 2,285 s each on 16 vCPUs (Intel Xeon).", "r²SCAN+rVV10 single point of a slab in our DFT code, 7 runs (24 to 64 atoms): 34 to 2,089 s each on 16 vCPUs (AMD EPYC, Intel Xeon)."]}